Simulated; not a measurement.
{"formula": "Ag3Cu2F7", "space_group": "I4/mmm", "property": "a calculation that gave no result", "of": {"calculation": "magnetocrystalline anisotropy", "settings": {"functional": "r2SCAN", "self-consistent": false}}, "method": {"name": "magnetocrystalline anisotropy, for the crystal as relaxed in r²SCAN+U (U = 3 eV on Cu)", "program": "dft"}, "notes": ["The remaining notes are on the crystal's structure and ground state.", "In our tests on five chlorides and bromides, the gap in r²SCAN with a U was up to 1.5 eV too narrow. We have tested no fluoride, whose gap may be several eV too narrow.", "r²SCAN+U can choose the wrong magnetic order, or give one to a crystal that really has none.", "Where Cu is beyond divalent, the gap and the moments can be false: r²SCAN with a U gave both to LaCuO₃, whose films are paramagnetic metals (Wang et al., arXiv:2504.07369, 2025)."], "structure": {"cell": {"a": 4.102, "c": 18.81}, "sites": [["Ag", "2a", 0, 0, 0], ["Ag", "4e", 0, 0, 0.1792], ["Cu", "4e", 0, 0, 0.3993], ["F", "2b", 0, 0, 0.5], ["F", "4e", 0, 0, 0.2998], ["F", "8g", 0, 0.5, 0.0959]], "relaxed_in": "r²SCAN+U (U = 3 eV on Cu)", "starting_structure": "a calculated one from the Alexandria database"}, "ground_state": {"method": "r²SCAN+U", "program": "dft", "energy_above_hull_meV_per_atom": 51, "magnetic_order": "antiferromagnetic"}, "notes_on_the_results": {"notes": ["The anisotropy is not settled, since the spins' response to spin–orbit coupling could not be solved in second variation. Self-consistent runs, which don't need that response, weren't made."]}, "run_times": {"this_calculation": ["r²SCAN single point with force-theorem magnetic anisotropy, stopped by an error (24 atoms, 32 k-points, spin-polarised): 45 s on 16 vCPUs (AMD EPYC).", "r²SCAN single point (24 atoms, 32 k-points, spin-polarised): 76 s on 4 vCPUs (AMD EPYC).", "r²SCAN single point (24 atoms, 75 k-points, spin-polarised): 38 s on 16 vCPUs (AMD EPYC).", "pymatgen, Ewald sums of magnetic dipoles: 1 s on 4 vCPUs (AMD EPYC).", "Together these used 27 vCPU-minutes."]}}